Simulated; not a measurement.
{"formula": "ZnNi2O4", "space_group": "I4_1/a", "property": "effective masses", "method": {"name": "r²SCAN+U without spin–orbit coupling or phonons, as the bare bands' conductivity masses, averaged over each edge's carriers at 300 K", "program": "The DFT code and BoltzTraP2 26.3.1", "known_error": "We have no test on magnets, whose masses depend strongly on the functional and the U."}, "notes": ["A carrier's mass is the harmonic mean over directions.", "The distance to the next band is the least at one k-point, among the states within 0.1 eV of the edge.", "A density-of-states mass is that of one band with both spins which would hold as many carriers.", "The moments are held in their order, which a real crystal may have lost at 300 K. Another order, even of nearly the same energy, can halve or double a heavy mass.", "These masses can depend strongly on the U, and with the same U two codes differed by a quarter in one of our tests. Real carriers in such a crystal may hop as small polarons, which are left out.", "Coordinates of k are in the reciprocal axes of the conventional cell.", "The remaining notes are on the crystal's structure and ground state.", "In our tests on oxides, the gap in r²SCAN with a U missed measured ones by 0.5 eV on average, and was about as often too wide as too narrow.", "r²SCAN+U can choose the wrong magnetic order, or give one to a crystal that really has none."], "caution": "Some of these results are doubtful; see the notes after them.", "values": {"electron_mass_mₑ": 1.1, "electron_masses_by_direction_mₑ": {"in the ab plane": 0.93, "along c": 2.1}, "electron_density_of_states_mass_mₑ": 1.8, "effective_density_of_conduction_states_at_300_K_per_cm3": 6e+19, "conduction_bottom_at": "near k = (0.69, 0.23, 0.02)", "distance_to_the_next_conduction_band_of_its_spin_eV": 0.01, "distance_to_the_conduction_bottom_of_the_other_spin_eV": 1.53, "hole_mass_mₑ": 1.7, "hole_masses_by_direction_mₑ": {"in the ab plane": 1.8, "along c": 1.7}, "hole_density_of_states_mass_mₑ": 1.8, "effective_density_of_valence_states_at_300_K_per_cm3": 6.3e+19, "valence_top_at": "Γ", "distance_to_the_next_valence_band_of_its_spin_eV": 0.0, "distance_to_the_valence_top_of_the_other_spin_eV": 1.07}, "structure": {"origin_choice": 2, "cell": {"a": 5.861, "c": 8.013}, "sites": [["Zn", "4a", 0, 0.25, 0.125], ["Ni", "8d", 0, 0, 0.5], ["O", "16f", 0.0225, 0.0224, 0.7356]], "relaxed_in": "r²SCAN+U (U = 2.4 eV on Ni)", "starting_structure": "a calculated one from the Materials Project"}, "ground_state": {"method": "r²SCAN+U", "program": "dft", "energy_above_hull_meV_per_atom": 0, "magnetic_order": "ferromagnetic"}, "notes_on_the_results": {"notes": ["The gap of these bands, 0.19 eV, is well under HSE06's, 1.72, but HSE06 can overstate the gaps of such compounds, so either may be the nearer.", "The real crystal may be a metal, without these band edges."]}, "run_times": {"this_property": ["r²SCAN+U single point with band energies, 7 runs (14 atoms, 7×7×7 k-mesh, spin-polarised): from 15 s (bands at 17 k-points) to 42 s (bands at 320 k-points) on 16 vCPUs, summing to 3.3 min.", "BoltzTraP2, band interpolation and Boltzmann transport (14 atoms, 8 bands, 569 irreducible k-points): 35 s on 4 vCPUs (AMD EPYC).", "Together these used 56 vCPU-minutes."]}}